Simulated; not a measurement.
{"formula": "MgCd2ZnSe4", "space_group": "I-4", "property": "lattice thermal conductivity", "of": {"temperature_K": 300}, "method": {"name": "the phonons' Boltzmann equation with three-phonon, four-phonon and isotope scattering, and wave-like tunnelling between branches, on forces from r²SCAN+rVV10", "program": "The DFT code, phono3py 4.13 and FourPhonon 1.3, with our own scripts for the force constants", "known_error": "In our test of r²SCAN near 300 K on 44 crystals that are bonded in three dimensions, it lay typically 13% above single crystals' measured values and 50% above polycrystals', and one in ten was off by a factor of 2."}, "notes": ["Mg and Cd are ordered here on sites with like surroundings, over which a real sample may mix them at random. The conductivity is the ordered model's. Scattering by disorder is left out, so the disordered alloy's may be several times lower, above all where it mixes unlike masses.", "The conductivity is a mean over directions, for the perfect lattice as it is at 0 K, whether or not that survives to this temperature.", "The force constants were fitted to the forces in 178 randomly displaced supercells, with Born charges found by perturbation theory with r²SCAN.", "The strongest bonds set the cubic forces' share, which says little of a loosely held atom.", "The carriers' medians are weighted by the heat that each mode carries, and that of the free path needn't be the product of the other two. These medians follow whichever modes still carry the heat, so more scattering can raise them.", "Branches are counted from the lowest at each wavevector.", "The phonons' mesh has 1,210 wavevectors, and a listed mode's share of the heat is that of all its equivalent wavevectors together. The modes nearest Γ also stand for the longer waves that the mesh misses, so their shares, and those of the lowest frequencies, depend on the mesh. The four-phonon rates are sampled at random, so the lifetime and share of a mode that is scattered mostly that way can be far off.", "Tunnelling between branches is in the conductivity, and is left out of the shares of the heat and of the medians.", "The grains' walls are taken to scatter every phonon. The values by axis within one grain have the bulk crystal's tunnelling.", "An element's sites are numbered in the order in which the structure lists them.", "Wavevectors q are in the reciprocal axes of the conventional cell.", "The remaining notes are on the crystal's structure and ground state.", "The gap in r²SCAN+rVV10 is typically 20 to 30% too narrow, by our tests."], "values": {"conductivity_W_per_m_K": 5.1, "conductivity_by_axis_W_per_m_K": {"a": 5.2, "b": 5.2, "c": 4.8}, "isotopically_pure_conductivity_W_per_m_K": 5.2, "conductivity_in_100_nm_grains_W_per_m_K": 2.4, "conductivity_by_axis_within_one_100_nm_grain_W_per_m_K": {"a": 2.5, "b": 2.5, "c": 2.2}, "frequency_below_which_heat_is_carried_in_100_nm_grains_cm-1": {"50%": 39, "90%": 102}, "percent_of_heat_by_the_lowest_three_branches_in_100_nm_grains": 61, "lattice_thermal_diffusivity_mm2_per_s": 3.4, "isochoric_heat_capacity_MJ_per_m3_K": 1.5, "heat_carriers": {"median_free_path_nm": 140, "median_speed_km_per_s": 2.0, "median_lifetime_ps": 70, "percent_of_heat_capacity_that_carries_half_the_heat": 0.59}, "frequency_below_which_heat_is_carried_cm-1": {"50%": 28, "90%": 73}, "percent_of_heat_by_frequency_cm-1": {"0 to 20": 30, "20 to 40": 45, "40 to 60": 11, "60 to 80": 5, "80 to 100": 3, "100 to 120": 2, "over 120": 3}, "percent_of_heat_by_branch": {"1": 29, "2": 29, "3": 23, "4": 2, "5": 3, "6": 3, "7 to 24": 11}, "modes_that_carry_the_most_heat": [{"branch": 3, "at": "q = (1/11, 0, 0)", "equivalent_wavevectors": 4, "frequency_cm-1": 19, "speed_km_per_s": 3.7, "lifetime_ps": 190, "percent_of_heat": 5.9}, {"branch": 2, "at": "q = (1/11, 0, 0)", "equivalent_wavevectors": 4, "frequency_cm-1": 11, "speed_km_per_s": 2.1, "lifetime_ps": 460, "percent_of_heat": 4.9}, {"branch": 3, "at": "q = (1/11, 0, 1/5)", "equivalent_wavevectors": 8, "frequency_cm-1": 30, "speed_km_per_s": 3.8, "lifetime_ps": 74, "percent_of_heat": 4.4}, {"branch": 1, "at": "q = (1/11, 0, 0)", "equivalent_wavevectors": 4, "frequency_cm-1": 11, "speed_km_per_s": 2.1, "lifetime_ps": 400, "percent_of_heat": 3.9}, {"branch": 3, "at": "q = (1/11, 1/11, 0)", "equivalent_wavevectors": 4, "frequency_cm-1": 29, "speed_km_per_s": 3.9, "lifetime_ps": 100, "percent_of_heat": 3.1}, {"branch": 3, "at": "q = (0, 0, 1/5)", "equivalent_wavevectors": 2, "frequency_cm-1": 21, "speed_km_per_s": 3.6, "lifetime_ps": 160, "percent_of_heat": 2.9}, {"branch": 2, "at": "q = (1/11, 0, 1/5)", "equivalent_wavevectors": 8, "frequency_cm-1": 19, "speed_km_per_s": 2.3, "lifetime_ps": 110, "percent_of_heat": 2.5}, {"branch": 1, "at": "q = (0, 0, 1/5)", "equivalent_wavevectors": 2, "frequency_cm-1": 12, "speed_km_per_s": 2.1, "lifetime_ps": 320, "percent_of_heat": 1.9}], "heat_capacity_weighted_anharmonic_linewidth_percent_of_frequency": 1.5, "cubic_forces_at_classical_thermal_displacements_percent_of_harmonic": 23, "four_phonon_percent_of_heat_carrying_phonons_scattering": 17, "tunnelling_percent_of_conductivity": 2}, "structure": {"cell": {"a": 5.946, "c": 11.843}, "sites": [["Mg", "2a", 0, 0, 0], ["Cd", "2b", 0, 0, 0.5], ["Cd", "2c", 0, 0.5, 0.25], ["Zn", "2d", 0, 0.5, 0.75], ["Se", "8g", 0.2299, 0.2579, 0.8716]], "relaxed_in": "r²SCAN+rVV10", "starting_structure": "a calculated one from the Open Quantum Materials Database"}, "ground_state": {"method": "r²SCAN+rVV10", "program": "dft", "energy_above_hull_meV_per_atom": 12, "magnetic_order": "none"}, "notes_on_the_results": {"notes": ["The conductivity would be 23% higher without four-phonon scattering, and 1% lower in the relaxation-time approximation.", "Our own correction for the longest sound waves, which phono3py's mesh samples poorly, gives 15% of the conductivity.", "Tunnelling isn't calculated again for the mean values without four-phonon scattering, with one isotope of each element and in grains, but is held at 0.09 W/(m K).", "By the fitted force constants, the lowest optical mode at Γ is 50 cm⁻¹, moving the atoms mostly perpendicular to c, with 60% of its kinetic energy on Cd (33% on Cd1 and 28% on Cd2) and 33% on Se; and the lowest mode of the waves that double the cell, at q = (1/2, 1/2, 0), is 37 cm⁻¹, with 58% of its kinetic energy on Cd (35% on Cd1 and 23% on Cd2) and 36% on Se. Under 40 cm⁻¹ the fit can be off by tens of cm⁻¹, and can hide a weak instability.", "A separate calculation of its harmonic spectrum, by frozen waves, found no imaginary mode at its own wavevectors."]}, "run_times": {"this_property": ["Drawing of randomly displaced supercells: 1 s on 4 vCPUs (Intel Xeon).", "r²SCAN+rVV10 single point, 136 runs: from 16 s to 1.9 min (both of those: 24 atoms, 12 k-points) on 4 vCPUs, summing to 80 min.", "r²SCAN+rVV10 single point, 4 runs (40 atoms): from 3 s (16 k-points) to 4 s (9 k-points) on one H100 GPU, summing to 13 s.", "r²SCAN+rVV10 single point, 42 runs: from 7 s to 24 s (both of those: 32 atoms, 2×2×2 k-mesh) on 16 vCPUs, summing to 9.1 min.", "r²SCAN DFPT permittivity and Born charges with their ground state (8 atoms, 75 k-points, further k-points of its own for the field's response): 2.8 min on 4 vCPUs (Intel Xeon Platinum 8375C).", "phono3py and FourPhonon, phonon Boltzmann transport with three-phonon scattering and randomly sampled four-phonon processes, after a fit of force constants to given forces (8 atoms, 1,210 three-phonon q-points): 3.8 min on 16 vCPUs (AMD EPYC).", "Together these used 9.0 vCPU-hours and 13 s of an H100."]}}